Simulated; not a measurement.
{"formula": "Na2Ti6O13", "space_group": "C2/m", "property": "relaxed structure and ground state", "method": {"name": "PBE0", "program": "dft", "in_general": "The crystal is relaxed with density functional theory in a plane-wave PAW code, using PBE0, a hybrid functional with a quarter of exact exchange, with spin. DFT starts from a learned potential's guess (PET-MAD or PET-OMat) where that lies near the starting structure, and from the starting structure too where the guess goes far. A few collinear magnetic orders are tried wherever a moment survives, and the relaxation keeps the starting symmetry unless such an order lowers it. All this is at 0 K, for perfectly ordered crystals, without zero-point energy, spin–orbit coupling, a Hubbard U or long-range dispersion forces. Here r²SCAN relaxes each crystal first and searches its magnetic orders. PBE0 then relaxes it again on a coarser k-mesh, and its energy is corrected to the usual mesh by the change that r²SCAN shows between the two. In HSE06, where we tested it, that leaves an error of about 2 meV per atom in an insulator, and up to 20 in a metal. Where both functionals give a crystal no moments and a gap of over 0.15 eV, and r²SCAN shows that the coarser mesh displaces its structure, that is corrected in the same way."}, "structure": {"cell": {"a": 15.115, "b": 3.719, "c": 9.166, "beta": 99.13}, "sites": [["Na", "4i", 0.4624, 0, 0.2687], ["Ti", "4i", 0.1145, 0, 0.0952], ["Ti", "4i", 0.1663, 0, 0.4355], ["Ti", "4i", 0.2272, 0, 0.7707], ["O", "2a", 0, 0, 0], ["O", "4i", 0.0711, 0, 0.2916], ["O", "4i", 0.1273, 0, 0.6134], ["O", "4i", 0.1625, 0, 0.9119], ["O", "4i", 0.2404, 0, 0.2451], ["O", "4i", 0.2971, 0, 0.5712], ["O", "4i", 0.3556, 0, 0.8829]], "relaxed_in": "PBE0", "starting_structure": "a measured one from the Crystallography Open Database", "before_relaxation": {"space_group": "C2/m", "cell": {"a": 15.11, "b": 3.744, "c": 9.169, "beta": 98.98}, "sites": [["Na", "4i", 0.4611, 0, 0.2658], ["Ti", "4i", 0.1144, 0, 0.0973], ["Ti", "4i", 0.1663, 0, 0.4364], ["Ti", "4i", 0.228, 0, 0.7709], ["O", "2a", 0, 0, 0], ["O", "4i", 0.0705, 0, 0.2924], ["O", "4i", 0.1266, 0, 0.6141], ["O", "4i", 0.1637, 0, 0.9132], ["O", "4i", 0.24, 0, 0.2447], ["O", "4i", 0.297, 0, 0.5713], ["O", "4i", 0.3567, 0, 0.883]]}}, "values": {"volume_Å3_per_atom": 12.11, "density_g_per_cm3": 3.53, "band_gap_eV": 5.47, "least_direct_gap_eV": 5.47, "magnetic_order": "none"}, "measured": ["Measured at an unlisted temperature: a = 15.110 Å, b = 3.744 Å, c = 9.169 Å and β = 98.98° (Kataoka et al., Chemistry of Materials, 2011; COD 4000748). The relaxed volume is 0.7% smaller. In the measured cell, the relaxed fractional coordinates put every atom within 0.03 Å of its measured place."], "notes_on_the_results": {"notes": ["Relaxed Na₂Ti₆O₁₃: space group C2/m, 21 atoms in the primitive cell, 12.11 Å³ per atom, 3.53 g/cm³", "Neighbours: Na has 10 O (4 at 2.47 to 2.63 and 6 at 2.96 to 3.33 Å) [2 more O at 3.65 to 3.70 Å]. Ti1, Ti2 and Ti3 have 6 O at 1.74 to 2.25 Å [TiO₆ octahedron, uneven bonds, angles 76 to 109°]. O1 has 2 Ti at 1.81 Å (180° apart) and 4 Na at 3.21 Å. O2 has 2 Ti at 1.79 and 2.01 Å (109° apart) and 2 Na at 2.47 Å. O3 has 2 Ti at 1.82 and 1.92 Å (110° apart) and 2 Na at 2.63 Å. O4 has 2 Ti at 1.74 and 1.93 Å (168° apart) and 2 Na at 2.96 Å. O5 and O6 have 4 Ti at 1.93 to 2.25 Å. O7 has 3 Ti (2 at 1.92 and 1 at 2.05 Å). The shortest Ti–Ti distance is 3.06 Å, Na–Ti 3.39 Å and Na–Na 3.72 Å.", "Formation energy: −3.054 eV per atom, from bcc Na (space group Im-3m), ω-Ti (space group P6/mmm; PBE0 puts this form 12 meV per atom lower than hcp Ti) and O₂ molecules.", "Magnetism: no moments.", "r²SCAN had relaxed the crystal to 12.18 Å³ per atom.", "Band gap (PBE0): 5.47 eV, direct, at a point near k = (1, 0.33, 0). The valence bands are as high at a point near k = (0.39, 0.41, −0.22), to within 0.01 eV. On this structure r²SCAN's gap is 3.51 eV, and its least direct gap is 3.52 eV. Here k is in the reciprocal axes of the conventional cell."]}, "run_times": {"this_calculation": ["r²SCAN single point, 2 runs (21 atoms): 4 s (15 k-points) and 14 s (48 k-points, spin-polarised) on 4 vCPUs (AMD EPYC).", "r²SCAN single point, 2 runs (21 atoms, 150 k-points): 8 to 9 s each on 16 vCPUs.", "r²SCAN relaxation (21 atoms, 48 k-points, 6 steps): 33 s on 4 vCPUs (Intel Xeon Platinum 8488C).", "PBE0 relaxation (21 atoms, 15 k-points, 7 steps): 61 s on 16 vCPUs (AMD EPYC).", "r²SCAN single point with band energies, 2 runs (21 atoms, 48 k-points): 7 s (bands at 47 k-points) and 17 s (bands at 90 k-points) on 16 vCPUs.", "r²SCAN single point with band energies (21 atoms, 48 k-points, bands at 15 k-points): 11 s on 4 vCPUs (AMD EPYC).", "PBE0 single point with band energies (21 atoms, 25 k-points, bands at 8 k-points): 35 s on 16 vCPUs (AMD EPYC).", "Together these used 41 vCPU-minutes."]}}